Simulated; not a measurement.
{"formula": "Sr2ScSbO6", "space_group": "I4/m", "property": "spin–orbit splittings at the band edges", "method": {"name": "r²SCAN with spin–orbit coupling", "program": "dft", "known_error": "In our tests on 11 semiconductors with no atom heavier than tellurium, r²SCAN's split-off energies were typically 5% under the measured ones (in Carrier and Wei, arXiv:cond-mat/0403409), while its gaps are usually too narrow, and its spin splittings have had only one test against measurement (Sakano et al., arXiv:1205.3005)."}, "notes": ["The bands, and so the gap, were made self-consistent with spin–orbit coupling, with no atom moved.", "The crystal has an inversion, which with time reversal keeps every level twofold, so no band's spins are split.", "Coordinates of k are in the reciprocal axes of the conventional cell.", "The remaining notes are on the crystal's structure and ground state.", "The gap in r²SCAN is typically 20 to 30% too narrow, by our tests."], "values": {"r²SCAN_gap_without_the_coupling_eV": 4.49, "r²SCAN_gap_with_the_coupling_eV": 4.49, "valence_top_at": "near k = (0.25, 0.25, 0)", "conduction_bottom_at": "zone-boundary point k = (0.5, 0.5, 0)", "valence_spin_splitting_meV": 0, "valence_spin_splitting_coefficient_α_eV_Å": 0, "conduction_spin_splitting_meV": 0, "conduction_spin_splitting_coefficient_α_eV_Å": 0}, "structure": {"cell": {"a": 5.662, "c": 8.126}, "sites": [["Sr", "4d", 0, 0.5, 0.25], ["Sc", "2a", 0, 0, 0], ["Sb", "2b", 0, 0, 0.5], ["O", "4e", 0, 0, 0.2562], ["O", "8h", 0.2138, 0.2997, 0]], "relaxed_in": "r²SCAN", "starting_structure": "a calculated one from the Open Quantum Materials Database"}, "ground_state": {"method": "r²SCAN", "program": "dft", "energy_above_hull_meV_per_atom": 0, "magnetic_order": "none"}, "notes_on_the_results": {"notes": ["Without the coupling, neither edge is a threefold level that lies clear of the other bands, so no split-off energy is given."]}, "run_times": {"this_property": ["r²SCAN+SOC single point with band energies (10 atoms, 4×4×4 k-mesh, with a search for the band edges over many further k-points): 8 s on 16 vCPUs (AMD EPYC)."]}}